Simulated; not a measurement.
{"formula": "Re2Sb4O13", "space_group": "P-1", "property": "Bader charges", "method": {"name": "r²SCAN+rVV10, with Bader's analysis of the density", "program": "our DFT code", "known_error": "In our tests on over 100 crystals, our DFT code's and VASP's mean charges of an element differed by 0.01 e in the median, and by about 0.3 e at most, in perchlorates, where our DFT code's match a calculation with all the electrons."}, "notes": ["Sites are numbered by element in the order of the structure's list, and are given only where an element's atoms differ by 0.05 e or more.", "A Bader charge is not an oxidation state: in a salt it's usually smaller, and in an alloy it also counts how the atoms share the space.", "Our own script averages the atoms' charges, and gives any maximum of the density on a bond between two like atoms of a non-metal or metalloid to those atoms.", "The values leave out spin–orbit coupling.", "The remaining notes are on the crystal's structure and ground state.", "The gap in r²SCAN+rVV10 is typically 20 to 30% too narrow, by our tests."], "values": {"mean_charges_e": {"Re": 2.92, "Sb": 2.05, "O": -1.08}, "charges_of_unlike_sites_e": {"Sb1": 2.06, "Sb2": 2.03, "Sb3": 2.07, "Sb4": 2.02, "O1": -1.0, "O2": -1.3, "O3": -0.99, "O4": -0.93, "O5": -1.27, "O6": -0.9, "O7": -0.94, "O8": -1.28, "O9": -0.92, "O10": -1.29, "O11": -1.28, "O12": -0.93, "O13": -1.01}, "mean_basin_volumes_Å3": {"Re": 11.6, "Sb": 19.0, "O": 15.1}}, "structure": {"cell": {"a": 7.693, "b": 9.247, "c": 9.848, "alpha": 73.16, "beta": 69.16, "gamma": 66.43}, "sites": [["Re", "2i", 0.1587, 0.1706, 0.1332], ["Re", "2i", 0.3166, 0.0415, 0.7242], ["Sb", "2i", 0.2066, 0.7703, 0.4583], ["Sb", "2i", 0.2123, 0.3915, 0.3946], ["Sb", "2i", 0.3026, 0.6559, 0.0683], ["Sb", "2i", 0.3223, 0.4618, 0.766], ["O", "2i", 0.0507, 0.6825, 0.9131], ["O", "2i", 0.0748, 0.596, 0.5039], ["O", "2i", 0.1528, 0.2009, 0.3016], ["O", "2i", 0.1422, 0.1217, 0.8747], ["O", "2i", 0.1571, 0.5163, 0.2089], ["O", "2i", 0.1504, 0.9804, 0.1679], ["O", "2i", 0.204, 0.0704, 0.5904], ["O", "2i", 0.3489, 0.6446, 0.6077], ["O", "2i", 0.3738, 0.1883, 0.0047], ["O", "2i", 0.3813, 0.6418, 0.2984], ["O", "2i", 0.4214, 0.5061, 0.9097], ["O", "2i", 0.4295, 0.8395, 0.7756], ["O", "2i", 0.4882, 0.1418, 0.652]], "relaxed_in": "r²SCAN+rVV10", "starting_structure": "a measured one from the Crystallography Open Database"}, "ground_state": {"method": "r²SCAN+rVV10", "program": "our DFT code", "energy_above_hull_meV_per_atom": 41, "magnetic_order": "none"}, "run_times": {"this_property": ["Our DFT code, r²SCAN+rVV10 single point with Bader charges (38 atoms, 80 k-points): 47 s on 16 vCPUs (AMD EPYC)."]}}